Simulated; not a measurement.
{"formula": "ErPtBi", "space_group": "F-43m", "property": "orbital make-up of the electronic states", "method": {"name": "r²SCAN, with Löwdin's projections of the states", "program": "our DFT code", "known_error": "In our tests on 61 crystals, our DFT code and VASP agreed within 0.05 eV on a centre and 1 point on a share nine times in ten, but another choice of orbitals often changes a share by 10 to 60% of itself, and typically moves a centre by 0.1 eV, or by 0.3 for an early metal's d and 0.7 for a metal's p."}, "notes": ["Our DFT code projects the states on free atoms' orbitals, made orthogonal by Löwdin's method, and our own script averages over energy, so counts and shares are approximate.", "A shell's centre is the mean energy of the middle 80% of its filled states, over all its element's atoms, and its marks are the means around their 10% and 90% points. Its count includes its share of the bonds, so a formally empty shell has one too.", "Energies are from the Fermi level, and states are counted down to −12 eV, or −17 for Er 5d, Bi 6s and Bi 6p. A shell may have gaps between its marks, so its centre is a mean and needn't be a level. Weight in a distant band can pull a mark far out, and the centre too.", "Densities of states are of both spins, and are converged to about 5%, except beside narrow peaks and in dips. Those at the Fermi level are averaged over about 0.1 eV, so beside a steep edge they take in its tail.", "The rest of the states lies in shells that aren't named, such as most elements' outer s, or in no orbital, as between the atoms. Most metals' empty p shells aren't projected on, so their neighbours' counts and shares take in part of that weight.", "The d shell of Er is wide enough to take in part of the neighbours' states, so its weight in the filled states and at the Fermi level can be too high.", "These states are calculated without spin–orbit coupling, which would split Bi 6p and Pt 5d.", "The remaining notes are on the crystal's structure and ground state.", "Er is calculated as trivalent, with its 4f electrons held in the core, so their moment and levels are left out. Its PAW file is pslibrary's, regenerated with an added f projector that was set by agreement with VASP.", "The ground state's values with spin–orbit coupling are our DFT code's without it, plus the changes that VASP finds in r²SCAN, since our DFT code can't add it with our PAW files that hold 4f electrons in the core."], "caution": "The crystal's structure or ground state is in some doubt; see the notes after the results.", "structure": {"cell": {"a": 6.652}, "sites": [["Er", "4a", 0, 0, 0], ["Pt", "4c", 0.25, 0.25, 0.25], ["Bi", "4b", 0.5, 0.5, 0.5]], "relaxed_in": "r²SCAN", "starting_structure": "a calculated one from the Materials Project"}, "values": {"filled_shells": {"Er 5d": {"electrons_per_atom": 2.1, "centre_eV": -3.13, "lower_mark_eV": null, "upper_mark_eV": -1.0}, "Pt 5d": {"electrons_per_atom": 9.0, "centre_eV": -3.93, "lower_mark_eV": -5.0, "upper_mark_eV": -2.5}, "Bi 6s": {"electrons_per_atom": 1.7, "centre_eV": -11.89, "lower_mark_eV": -12.3, "upper_mark_eV": -7.6}, "Bi 6p": {"electrons_per_atom": 3.5, "centre_eV": -3.58, "lower_mark_eV": -5.9, "upper_mark_eV": -1.3}}, "states_at_the_fermi_level_per_eV_per_atom": 0.018, "mean_states_per_eV_per_atom_in_ranges_from_the_fermi_level": {"−1.5 to 0 eV": 0.33, "−0.3 to 0 eV": 0.032, "0 to 0.3 eV": 0.025, "0 to 1.5 eV": 0.35}, "shares_at_the_fermi_level_percent": {"Er 5d": 63, "Bi 6p": 17, "Bi 6s": 5, "Pt 5d": 2, "the rest": 13}, "states_at_the_fermi_level_per_eV_per_atom_of_its_element": {"Er 5d": 0.035, "Pt 5d": 0.001, "Bi 6s": 0.003, "Bi 6p": 0.009}}, "ground_state": {"method": "r²SCAN", "program": "our DFT code", "energy_above_hull_meV_per_atom": 0, "magnetic_order_without_4f_moments": "none"}, "notes_on_the_results": {"notes": ["Part of Er 5d lies far down, among the s bands, which pull its lower mark down to −7.9 eV, so that isn't given as a value.", "Within 1.5 eV of the Fermi level the density of states, per eV and atom and averaged over about 0.1 eV, is highest (0.92) at the lower end of that range. Within 1.5 eV of the Fermi level it is lowest (0.014) at +0.05 eV.", "The remaining notes are on the crystal's structure and ground state.", "The ground state's bands, in r²SCAN, touch or overlap only slightly, and that functional can close a real gap."]}, "run_times": {"this_property": ["Our DFT code, r²SCAN single point with density of states (3 atoms, 9×9×9 k-mesh, 17×17×17 k-mesh for the density of states): 14 s on 4 vCPUs (AMD EPYC)."]}}